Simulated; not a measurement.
{"formula": "Zn3Mn3O8", "space_group": "C2/m", "property": "electronic permittivity and Born charges", "method": {"name": "HSE06 perturbation theory, with the ions held, on the structure from r²SCAN+U (U = 1.7 eV on Mn), in its magnetic order", "program": "dft", "known_error": "In our tests of HSE06 on 15 magnetic insulators, beside four in which it gave no value or didn't finish, the electronic permittivity was typically 6% from the measured one, and no crystal's mean error was much over 10%, except in two compounds of Eu, whose values were 20 and 51% too high."}, "notes": ["The indices and the reflectance, at normal incidence, hold well below the gap and above the vibrations, and the polarisability is by Clausius and Mossotti's relation. A single permittivity is a mean over directions, and the single index and the reflectance follow from the mean electronic permittivity. The principal indices are listed lowest first, and the birefringence is their spread.", "Tensors have x along a and y in the plane of a and b, and a Born tensor is that of the atom at its site's listed position, with a row for each direction of the field. An element's sites are numbered in the structure's order.", "The structure's stability wasn't tested in HSE06.", "The remaining notes are on the crystal's structure and ground state.", "In our tests on oxides, the gap in r²SCAN with a U missed measured ones by 0.5 eV on average, and was about as often too wide as too narrow.", "r²SCAN+U can choose the wrong magnetic order, or give one to a crystal that really has none."], "caution": "Some of these results are doubtful; see the notes after them.", "values": {"electronic_permittivity": 4.92, "refractive_index": 2.22, "principal_refractive_indices": [2.118, 2.231, 2.3], "birefringence": 0.181, "reflectance_below_the_gap": 0.143, "electronic_polarisability_Å3_per_formula_unit": 20.0, "electronic_permittivity_tensor": [[4.62, 0, 0.3], [0, 4.98, 0], [0.3, 0, 5.15]], "born_charges_e": [{"site": "Zn1", "mean": 2.27, "tensor": [[3.06, 0, -0.52], [0, 1.54, 0], [-0.59, 0, 2.22]]}, {"site": "Zn2", "mean": 2.43, "tensor": [[2.73, 0, -0.1], [0, 2.48, 0], [0.04, 0, 2.07]]}, {"site": "Mn1", "mean": 3.71, "tensor": [[3.12, 0, 0.57], [0, 3.6, 0], [-0.07, 0, 4.4]]}, {"site": "Mn2", "mean": 3.19, "tensor": [[2.28, 0.79, 0.6], [1.11, 3.64, 0.14], [0.73, 0.47, 3.64]]}, {"site": "O1", "mean": -2.24, "tensor": [[-2.82, 0, -0.5], [0, -1.66, 0], [-0.42, 0, -2.25]]}, {"site": "O2", "mean": -2.09, "tensor": [[-1.56, 0, 0.31], [0, -2.57, 0], [0.29, 0, -2.13]]}, {"site": "O3", "mean": -2.14, "tensor": [[-1.86, 0.35, -0.17], [0.33, -2.23, -0.54], [-0.15, -0.52, -2.32]]}]}, "structure": {"cell": {"a": 10.11, "b": 5.973, "c": 6.009, "beta": 125.43}, "sites": [["Zn", "2a", 0, 0, 0], ["Zn", "4i", 0.3747, 0, 0.6008], ["Mn", "2c", 0, 0, 0.5], ["Mn", "4e", 0.25, 0.25, 0], ["O", "4i", 0.2311, 0, 0.718], ["O", "4i", 0.2462, 0, 0.1993], ["O", "8j", 0.0135, 0.2259, 0.7434]], "relaxed_in": "r²SCAN+U (U = 1.7 eV on Mn)", "starting_structure": "a guess, made by putting other elements into another crystal's structure, and relaxing or resizing it with learned potentials"}, "ground_state": {"method": "r²SCAN+U", "program": "dft", "energy_above_hull_meV_per_atom": 15, "magnetic_order": "ferromagnetic"}, "notes_on_the_results": {"notes": ["Where the gap without exact exchange is narrow or closed, as it is here, HSE06's electronic permittivity can be far off.", "The remaining notes are on the crystal's structure and ground state.", "The gap depends on the magnetic order: on the k-points of the final runs in r²SCAN+U, an order with opposed spins at +1.9 meV per Mn has a gap about 0.4 eV wider than the given order's."]}, "run_times": {"this_property": ["HSE06 single point (14 atoms, 60 k-points, spin-polarised): 2.5 min on 16 vCPUs (Intel Xeon).", "HSE06 DFPT permittivity and Born charges with their ground state (14 atoms, 60 k-points, further k-points of its own for the field's response, spin-polarised): 5.6 min on 32 vCPUs (Intel Xeon).", "Together these used 3.6 vCPU-hours."]}}